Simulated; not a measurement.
{"material": "amorphous SiO₂/largely crystalline HfO₂ with an oxide layer of 75% Na and 25% Li", "family": "dipole layers between amorphous silica and largely crystalline hafnia", "design": {"dopant": "Li", "codopant": "Na", "share": 75}, "added_cations_1e14_per_cm2": {"Li": 1.81, "Na": 5.44}, "method": "Learned potentials made this structure. NEP89 quenched the two films, and PET-MAD relaxed them, and then, with every mass set to 25 u, melted the middle of the stack at 5000 K, held it at 3200 K for 4.5 ps, cooled it to 1400 K in 9 ps and then to 100 K, and relaxed it. r²SCAN at 500 eV (PAW, Γ point, dipole correction) then relaxed it for up to 12 steps, towards 0.12 eV/Å. Atoms tagged 0 stayed where the potentials put them, and those tagged 2 moved as one body. The undoped stacks' and crystalline oxides' values were calculated beforehand in the DFT code, with the same PAW files. A threshold shift is the vacuum step of a blank, which is the same stack with a layer of HfO₂, less this stack's.", "check_against_measurements": "This method missed its check: for six elements, differences between mean shifts were 0.32 V off, where 0.25 was allowed and predicting no change gives 0.44. That supports a large change's direction, and not its size. The other quantities are unchecked. No measured shift was compared for Li. No measured shift was compared for Na.", "limits": "There is no silicon channel, gate metal or fixed charge, and the layer was put at the interface by hand. The potentials have no explicit long-range electrostatics. PET-MAD's energies favour large dipoles more than r²SCAN's do, so it probably exaggerates differences between layers. The slab's free faces can set its gap. The melt's height is fixed by an assumed volume for each oxide, which the added thickness mostly repeats.", "note": "This is one small glass. Its step scatters from glass to glass by 0.6 to 1.2 V, depending on the layer, so only the mean of many is a prediction. A state's shares are as the DFT code divides it among the atoms, and another division would give other shares.", "zero_of_the_shifts": "The blank only adds HfO₂ to HfO₂, which should shift nothing, yet its vacuum step lies 0.26 ± 0.05 V from that of the stack with no layer, for an unknown cause. So the zero of these shifts is unsure by about that much, and those from the blank were mostly more negative than the measured ones.", "threshold_shift_of_all_cells_V": {"mean": -1.454, "standard_error": 0.088, "cells": 125, "mean_from_the_stack_with_no_layer": -1.189}, "r2SCAN": {"vacuum_step_hafnia_less_silica_eV": -0.446, "slab_gap_eV": 3.549, "highest_filled_state_shares": {"O": 0.94, "Si": 0.03, "Hf": 0.0, "Na": 0.01, "Li": 0.01}, "lowest_empty_state_shares": {"O": 0.6, "Si": 0.15, "Hf": 0.14, "Na": 0.1, "Li": 0.01}, "threshold_shift_V": -0.581, "largest_force_left_eV_per_angstrom": 0.08, "dopants": {"Li": {"effective_coordination_number": 2.62, "oxygen_bond_angstrom": 1.862, "share_of_its_oxygens_on_Si": 1.0, "share_of_its_oxygens_on_Hf": 0.0}, "Na": {"effective_coordination_number": 4.01, "oxygen_bond_angstrom": 2.351, "share_of_its_oxygens_on_Si": 0.68, "share_of_its_oxygens_on_Hf": 0.56}}, "Si_O_Si_bridges": 40, "oxygens_on_one_Si": 15, "O_O_bonds": 0}, "structure_from_the_learned_potentials": {"cell_angstrom": [10.5, 10.5, 28.0], "elements": "O Si O Si O O O O O O Si O Si O O O O Si O Si O O O Si O O Si O O O O Si Si Si O O Si O Si O O O O O O O Si Si Si O Si O Si Si O Si O O O O Si O Si Si O O O O O O Si O O Hf O O O O O O O Hf O O Hf O O Hf Hf Hf Hf O O O O O Hf O O O O O Hf O Hf Hf Hf O Hf O Hf Hf O O O Hf O Hf Hf O O O O Hf O O O O O O Hf O O Hf O O Hf O O Hf Hf O O O Na Li Li O Na O O Na Na O Na Na", "tags": "100011000101101101011011100110011111000111001110001001111000010000000100112112122211122211122211212112212121122112112112212212222112221121122211111111111111", "positions_angstrom": [[1.203, 3.313, 10.259], [8.499, 0.38, 6.488], [6.005, 5.307, 8.081], [9.253, 5.872, 7.023], [8.008, 3.598, 12.551], [7.155, 3.8, 9.885], [2.183, 1.842, 8.269], [8.112, 10.235, 7.931], [0.698, 2.908, 6.349], [6.302, 8.938, 9.232], [9.8, 2.844, 7.196], [9.895, 6.795, 13.4], [0.967, 1.951, 9.373], [5.594, 0.103, 7.462], [4.36, 4.763, 12.847], [8.799, 1.073, 11.322], [1.512, 9.627, 7.938], [5.292, 0.281, 12.909], [10.091, 1.973, 8.532], [10.342, 6.012, 12.068], [4.613, 4.009, 10.139], [7.318, 10.379, 5.476], [6.719, 0.834, 9.963], [4.753, 5.173, 11.347], [4.121, 10.184, 12.033], [7.854, 5.862, 6.191], [1.434, 7.113, 6.174], [0.161, 10.28, 12.932], [2.622, 8.335, 9.94], [1.994, 0.681, 5.908], [9.397, 4.352, 7.562], [10.299, 0.792, 11.781], [4.949, 0.754, 15.907], [1.222, 3.349, 11.888], [9.77, 3.807, 14.668], [2.583, 7.63, 12.726], [5.011, 2.874, 6.273], [5.503, 6.865, 5.973], [4.252, 7.87, 5.981], [5.263, 1.907, 12.786], [0.823, 6.784, 10.952], [0.864, 0.8, 10.525], [9.069, 6.907, 8.287], [4.816, 9.271, 5.265], [8.489, 9.099, 10.789], [0.88, 4.797, 12.472], [7.665, 4.56, 11.257], [2.5, 8.381, 8.329], [2.096, 2.129, 6.664], [8.59, 2.023, 6.466], [2.414, 7.27, 11.222], [5.71, 4.23, 5.692], [5.738, 3.947, 8.957], [9.101, 2.868, 13.563], [9.037, 5.484, 11.197], [7.665, 10.431, 11.046], [10.444, 2.42, 12.437], [1.685, 7.072, 7.794], [0.053, 6.23, 6.055], [9.991, 10.393, 6.182], [1.025, 9.971, 6.408], [6.35, 5.572, 11.477], [6.66, 10.376, 8.644], [6.28, 5.552, 6.48], [3.852, 8.416, 7.448], [5.303, 1.534, 5.391], [3.381, 3.003, 6.239], [5.571, 2.79, 7.818], [1.128, 8.597, 5.579], [3.6, 0.408, 16.695], [5.718, 0.02, 5.839], [2.946, 6.941, 5.488], [9.164, 7.778, 17.351], [6.308, 1.33, 18.689], [6.382, 9.192, 20.915], [0.744, 8.862, 15.252], [4.884, 2.394, 15.54], [6.38, 3.945, 20.916], [8.722, 1.434, 14.146], [8.133, 3.619, 22.727], [8.132, 8.871, 22.728], [4.63, 5.06, 21.21], [6.31, 0.39, 16.783], [8.528, 8.89, 15.148], [3.955, 3.08, 13.76], [9.881, 9.193, 20.912], [1.139, 1.177, 22.675], [8.131, 10.308, 21.202], [9.994, 7.438, 15.418], [2.994, 1.202, 18.47], [10.126, 0.135, 14.996], [9.884, 1.219, 20.721], [4.633, 1.177, 22.674], [2.878, 3.946, 20.917], [8.0, 10.291, 18.986], [1.138, 0.506, 18.951], [4.632, 10.307, 21.203], [0.927, 1.595, 15.272], [1.129, 3.617, 22.735], [3.287, 5.858, 16.872], [1.178, 7.672, 18.511], [6.381, 6.47, 20.725], [2.881, 7.723, 22.306], [8.23, 5.489, 18.958], [2.881, 2.47, 22.302], [4.194, 4.015, 16.982], [9.882, 2.473, 22.303], [4.551, 5.392, 19.079], [7.801, 9.269, 17.141], [1.127, 8.87, 22.729], [1.131, 5.058, 21.209], [10.115, 6.386, 18.474], [6.741, 10.184, 12.396], [2.884, 1.223, 20.715], [0.069, 5.74, 16.523], [0.912, 3.418, 16.061], [4.627, 3.617, 22.73], [6.376, 6.11, 18.442], [2.639, 6.406, 18.638], [9.884, 3.942, 20.916], [8.124, 1.18, 22.672], [4.801, 2.587, 18.358], [1.137, 6.43, 22.679], [1.13, 10.309, 21.202], [10.249, 2.922, 17.542], [2.886, 6.473, 20.722], [2.88, 9.198, 20.92], [9.881, 6.469, 20.725], [8.133, 6.429, 22.68], [2.53, 2.625, 12.426], [9.699, 1.325, 18.54], [6.38, 1.22, 20.716], [4.632, 8.867, 22.728], [6.382, 7.721, 22.307], [6.436, 7.898, 17.672], [1.194, 5.139, 19.082], [9.882, 7.725, 22.304], [6.081, 4.847, 16.938], [5.073, 10.427, 14.506], [6.379, 2.472, 22.3], [8.133, 5.059, 21.207], [4.632, 6.426, 22.684], [4.624, 0.093, 19.162], [2.449, 2.953, 17.507], [2.927, 6.323, 14.568], [0.018, 7.18, 9.261], [7.952, 8.085, 9.233], [7.947, 2.392, 18.649], [4.956, 8.505, 10.815], [2.814, 3.99, 15.151], [9.374, 0.226, 16.873], [8.224, 8.41, 12.906], [4.124, 1.51, 10.634], [3.721, 6.298, 10.811], [8.214, 3.847, 16.932], [2.412, 9.648, 13.538]]}, "structure_after_r2SCAN": {"cell_angstrom": [10.5, 10.5, 28.0], "elements": "O Si O Si O O O O O O Si O Si O O O O Si O Si O O O Si O O Si O O O O Si Si Si O O Si O Si O O O O O O O Si Si Si O Si O Si Si O Si O O O O Si O Si Si O O O O O O Si O O Hf O O O O O O O Hf O O Hf O O Hf Hf Hf Hf O O O O O Hf O O O O O Hf O Hf Hf Hf O Hf O Hf Hf O O O Hf O Hf Hf O O O O Hf O O O O O O Hf O O Hf O O Hf O O Hf Hf O O O Na Li Li O Na O O Na Na O Na Na", "tags": "100011000101101101011011100110011111000111001110001001111000010000000100112112122211122211122211212112212121122112112112212212222112221121122211111111111111", "positions_angstrom": [[1.166, 3.387, 10.187], [8.499, 0.38, 6.488], [6.005, 5.307, 8.081], [9.253, 5.872, 7.023], [7.958, 3.624, 12.459], [7.157, 3.794, 9.839], [2.183, 1.842, 8.269], [8.112, 10.235, 7.931], [0.698, 2.908, 6.349], [6.299, 8.926, 9.196], [9.8, 2.844, 7.196], [9.834, 6.85, 13.274], [0.968, 1.993, 9.353], [5.594, 0.103, 7.462], [4.404, 4.834, 12.81], [8.827, 1.046, 11.237], [1.512, 9.627, 7.938], [5.22, 0.34, 12.727], [10.091, 1.973, 8.532], [10.319, 6.052, 11.979], [4.606, 4.03, 10.123], [7.318, 10.379, 5.476], [6.726, 0.828, 9.947], [4.761, 5.217, 11.299], [4.085, 10.242, 11.804], [7.854, 5.862, 6.191], [1.434, 7.113, 6.174], [0.23, 10.324, 12.852], [2.629, 8.365, 9.927], [1.994, 0.681, 5.908], [9.397, 4.352, 7.562], [10.325, 0.829, 11.721], [4.829, 0.753, 15.714], [1.189, 3.408, 11.818], [9.677, 3.85, 14.553], [2.599, 7.671, 12.683], [5.011, 2.874, 6.273], [5.503, 6.865, 5.973], [4.252, 7.87, 5.981], [5.209, 1.962, 12.618], [0.824, 6.823, 10.893], [0.915, 0.846, 10.494], [9.069, 6.907, 8.287], [4.816, 9.271, 5.265], [8.445, 9.061, 10.796], [0.856, 4.85, 12.414], [7.661, 4.594, 11.177], [2.5, 8.381, 8.329], [2.096, 2.129, 6.664], [8.59, 2.023, 6.466], [2.409, 7.296, 11.19], [5.71, 4.23, 5.692], [5.738, 3.947, 8.957], [9.048, 2.888, 13.457], [9.038, 5.498, 11.098], [7.666, 10.424, 11.033], [10.411, 2.471, 12.34], [1.685, 7.072, 7.794], [0.053, 6.23, 6.055], [9.991, 10.393, 6.182], [1.025, 9.971, 6.408], [6.359, 5.63, 11.376], [6.66, 10.376, 8.644], [6.28, 5.552, 6.48], [3.852, 8.416, 7.448], [5.303, 1.534, 5.391], [3.381, 3.003, 6.239], [5.571, 2.79, 7.818], [1.128, 8.597, 5.579], [3.466, 0.409, 16.474], [5.718, 0.02, 5.839], [2.946, 6.941, 5.488], [9.077, 7.788, 17.166], [6.211, 1.31, 18.455], [6.285, 9.181, 20.67], [0.719, 8.92, 15.151], [4.816, 2.395, 15.397], [6.282, 3.934, 20.672], [8.688, 1.439, 13.998], [8.035, 3.608, 22.483], [8.034, 8.859, 22.484], [4.532, 5.048, 20.965], [6.197, 0.353, 16.55], [8.482, 8.904, 14.963], [3.937, 3.132, 13.658], [9.783, 9.182, 20.667], [1.041, 1.166, 22.43], [8.033, 10.297, 20.957], [9.963, 7.5, 15.273], [2.894, 1.21, 18.255], [10.121, 0.181, 14.862], [9.786, 1.207, 20.476], [4.535, 1.166, 22.43], [2.781, 3.935, 20.672], [7.892, 10.284, 18.762], [1.038, 0.516, 18.715], [4.535, 10.296, 20.958], [0.861, 1.68, 15.129], [1.032, 3.606, 22.49], [3.208, 5.938, 16.682], [1.034, 7.717, 18.306], [6.284, 6.458, 20.481], [2.783, 7.712, 22.062], [8.125, 5.483, 18.716], [2.783, 2.459, 22.057], [4.106, 4.071, 16.873], [9.784, 2.461, 22.058], [4.451, 5.354, 18.821], [7.721, 9.272, 16.923], [1.029, 8.859, 22.484], [1.034, 5.046, 20.965], [10.014, 6.375, 18.271], [6.695, 10.209, 12.349], [2.786, 1.212, 20.47], [0.005, 5.751, 16.321], [0.848, 3.508, 15.934], [4.529, 3.606, 22.486], [6.284, 6.117, 18.212], [2.541, 6.522, 18.422], [9.787, 3.931, 20.671], [8.026, 1.169, 22.428], [4.708, 2.576, 18.177], [1.04, 6.418, 22.434], [1.032, 10.298, 20.957], [10.175, 2.981, 17.393], [2.788, 6.462, 20.478], [2.782, 9.186, 20.675], [9.783, 6.458, 20.48], [8.035, 6.418, 22.436], [2.508, 2.692, 12.329], [9.605, 1.356, 18.324], [6.282, 1.208, 20.472], [4.535, 8.855, 22.484], [6.284, 7.71, 22.062], [6.356, 7.887, 17.42], [1.134, 5.191, 18.837], [9.784, 7.714, 22.06], [5.992, 4.87, 16.697], [4.882, 10.454, 14.295], [6.282, 2.46, 22.055], [8.036, 5.048, 20.963], [4.534, 6.415, 22.44], [4.518, 0.064, 18.916], [2.361, 2.995, 17.354], [2.977, 6.36, 14.467], [0.027, 7.24, 9.216], [7.933, 8.064, 9.232], [7.832, 2.387, 18.374], [4.934, 8.506, 10.744], [2.759, 4.035, 15.007], [9.277, 0.251, 16.683], [7.987, 8.271, 12.84], [3.975, 1.588, 10.516], [3.701, 6.312, 10.76], [8.124, 3.865, 16.668], [2.45, 9.695, 13.498]]}, "run_times": ["melt and quench of 2 cells with the learned potential PET-MAD, 64 runs (156 atoms): 2,071 to 7,393 s each on 4 vCPUs (AMD EPYC, Intel Xeon).", "r²SCAN relaxation, 126 runs (156 atoms): 105 to 1,042 s each on 16 vCPUs (AMD EPYC, Intel Xeon).", "HSE06 single point, 4 runs (156 atoms): 309 to 415 s each on 16 vCPUs (AMD EPYC)."]}